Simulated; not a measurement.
{"formula": "ZrTiFe4", "space_group": "F-43m", "property": "magnetocrystalline anisotropy and orbital moments", "method": {"name": "r²SCAN with spin–orbit coupling, by second variation with a local stand-in for r²SCAN's exchange–correlation kernel in the spins' response", "program": "dft", "known_error": "We haven't tested its orbital moments against measurements."}, "notes": ["Orbital moments are means over a site's atoms, within atomic spheres, in second variation, and positive where parallel to the atom's spin.", "The finest k-mesh has 432 points, with 58 empty bands and a smearing of 0.1 eV.", "The remaining notes are on the crystal's structure and ground state.", "r²SCAN can give a metal moments that are too large, or that the real one lacks, and can choose the wrong order."], "caution": "The crystal's structure or ground state is in some doubt; see the notes after the results.", "structure": {"cell": {"a": 6.97}, "sites": [["Zr", "4a", 0, 0, 0], ["Ti", "4c", 0.25, 0.25, 0.25], ["Fe", "16e", 0.6247, 0.6247, 0.6247]], "relaxed_in": "r²SCAN", "starting_structure": "a calculated one from the Alexandria database"}, "values": {"anisotropy_constant_MJ_per_m3": null, "spin_magnetisation_T": 0.95, "orbital_moments_μB": {"spins along a": {"Zr": -0.01, "Ti": -0.02, "Fe": 0.036}}}, "ground_state": {"method": "r²SCAN", "program": "dft", "energy_above_hull_meV_per_atom": 0, "magnetic_order": "ferrimagnetic"}, "notes_on_the_results": {"notes": ["In the calculated order, spins are parallel out to 2.46 Å, and opposed in all of the Fe–Ti pairs at 2.89 Å. The real crystal's pattern can be another.", "Spin–orbit coupling is added to the collinear state by second variation. In r²SCAN the spin moments within atomic spheres are Zr −0.61, Ti −1.22, Fe 2.51 μB.", "The crystal and its order are cubic, so to second order in the coupling no direction is favoured. The fourth-order constant that is left isn't calculated. In a metal it is usually some hundredths of a MJ/m³, but can be much more where an atom has a large orbital moment.", "The remaining notes are on the crystal's structure and ground state.", "Learned potentials relaxed some other structures of this formula and put them higher, and DFT didn't calculate them, so one may still be lower."]}, "run_times": {"this_property": ["r²SCAN single point with force-theorem magnetic anisotropy (6 atoms, 432 k-points, spin-polarised): 37 s on 4 vCPUs (AMD EPYC)."]}}